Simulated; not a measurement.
{"formula": "Ti3O3N2", "space_group": "Cmcm", "property": "lattice thermal conductivity", "of": {"temperature_K": 300}, "method": {"name": "the phonons' Boltzmann equation with three-phonon, four-phonon and isotope scattering, and wave-like tunnelling between branches, on forces from r²SCAN", "program": "The DFT code, phono3py 4.13 and FourPhonon 1.3, with our own scripts for the force constants", "known_error": "In our test of r²SCAN near 300 K on 44 crystals that are bonded in three dimensions, it lay typically 13% above single crystals' measured values and 50% above polycrystals', and one in ten was off by a factor of 2."}, "notes": ["The crystal is taken as perfectly ordered, and any mixing of its elements on one kind of site, as in a solid solution, would usually lower the conductivity, and greatly if their masses differ widely.", "The conductivity is a mean over directions, for the perfect lattice as it is at 0 K, whether or not that survives to this temperature.", "The force constants were fitted to the forces in 86 randomly displaced supercells, with Born charges found by perturbation theory with r²SCAN.", "The strongest bonds set the cubic forces' share, which says little of a loosely held atom.", "The carriers' medians are weighted by the heat that each mode carries, and that of the free path needn't be the product of the other two. These medians follow whichever modes still carry the heat, so more scattering can raise them.", "Branches are counted from the lowest at each wavevector.", "The phonons' mesh has 550 wavevectors, and a listed mode's share of the heat is that of all its equivalent wavevectors together. The modes nearest Γ also stand for the longer waves that the mesh misses, so their shares, and those of the lowest frequencies, depend on the mesh.", "Tunnelling between branches is in the conductivity, and is left out of the shares of the heat and of the medians. Tunnelling isn't calculated again for any figure in grains, with one isotope or without four-phonon scattering.", "The grains' walls are taken to scatter every phonon.", "Wavevectors q are in the reciprocal axes of the conventional cell.", "The remaining notes are on the crystal's structure and ground state.", "The gap in r²SCAN is typically 20 to 30% too narrow, by our tests."], "values": {"conductivity_W_per_m_K": 10, "conductivity_by_axis_W_per_m_K": {"a": 10, "b": 8.8, "c": 11}, "isotopically_pure_conductivity_W_per_m_K": 10, "conductivity_in_100_nm_grains_W_per_m_K": 6.0, "lattice_thermal_diffusivity_mm2_per_s": 3.8, "isochoric_heat_capacity_MJ_per_m3_K": 2.61, "heat_carriers": {"median_free_path_nm": 56, "median_speed_km_per_s": 4.3, "median_lifetime_ps": 9.2, "percent_of_heat_capacity_that_carries_half_the_heat": 0.5}, "frequency_below_which_heat_is_carried_cm-1": {"50%": 79, "90%": 252}, "percent_of_heat_by_frequency_cm-1": {"0 to 50": 26, "50 to 100": 35, "100 to 150": 21, "150 to 200": 4, "200 to 250": 4, "250 to 300": 3, "300 to 350": 2, "350 to 400": 2, "over 400": 4}, "percent_of_heat_by_branch": {"1": 33, "2": 26, "3": 17, "4": 5, "5": 3, "6": 0, "7 to 48": 16}, "modes_that_carry_the_most_heat": [{"branch": 1, "at": "q = (1/11, 0, 0)", "equivalent_wavevectors": 2, "frequency_cm-1": 30, "speed_km_per_s": 3.9, "lifetime_ps": 160, "percent_of_heat": 4.6}, {"branch": 1, "at": "q = (0, 1/5, 1/5)", "equivalent_wavevectors": 4, "frequency_cm-1": 45, "speed_km_per_s": 4.9, "lifetime_ps": 70, "percent_of_heat": 4.5}, {"branch": 1, "at": "q = (0, 1/5, 0)", "equivalent_wavevectors": 2, "frequency_cm-1": 25, "speed_km_per_s": 3.6, "lifetime_ps": 230, "percent_of_heat": 4.4}, {"branch": 2, "at": "q = (0, 0, 1/5)", "equivalent_wavevectors": 2, "frequency_cm-1": 38, "speed_km_per_s": 5.4, "lifetime_ps": 98, "percent_of_heat": 4.3}, {"branch": 2, "at": "q = (1/11, 1/5, 1/5)", "equivalent_wavevectors": 8, "frequency_cm-1": 64, "speed_km_per_s": 5.2, "lifetime_ps": 24, "percent_of_heat": 3.2}, {"branch": 3, "at": "q = (0, 1/5, 0)", "equivalent_wavevectors": 2, "frequency_cm-1": 61, "speed_km_per_s": 8.9, "lifetime_ps": 24, "percent_of_heat": 2.8}, {"branch": 2, "at": "q = (0, 1/5, 1/5)", "equivalent_wavevectors": 4, "frequency_cm-1": 54, "speed_km_per_s": 5.4, "lifetime_ps": 33, "percent_of_heat": 2.6}, {"branch": 2, "at": "q = (1/11, 0, 0)", "equivalent_wavevectors": 2, "frequency_cm-1": 44, "speed_km_per_s": 5.2, "lifetime_ps": 49, "percent_of_heat": 2.5}], "heat_capacity_weighted_anharmonic_linewidth_percent_of_frequency": 2.8, "cubic_forces_at_classical_thermal_displacements_percent_of_harmonic": 13, "four_phonon_percent_of_heat_carrying_phonons_scattering": 8, "tunnelling_percent_of_conductivity": 7}, "structure": {"cell": {"a": 3.814, "b": 9.749, "c": 9.833}, "sites": [["Ti", "4c", 0, 0.1992, 0.25], ["Ti", "8f", 0, 0.1433, 0.5528], ["O", "4c", 0, 0.7511, 0.25], ["O", "8f", 0, 0.0449, 0.118], ["N", "8f", 0, 0.3071, 0.0772]], "relaxed_in": "r²SCAN", "starting_structure": "a calculated one from the Materials Project"}, "ground_state": {"method": "r²SCAN", "program": "dft", "energy_above_hull_meV_per_atom": 14, "magnetic_order": "none"}, "notes_on_the_results": {"notes": ["The conductivity would be 8% higher without four-phonon scattering, and unchanged in the relaxation-time approximation.", "Our own correction for the longest sound waves, which phono3py's mesh samples poorly, gives 16% of the conductivity.", "A separate calculation of its harmonic spectrum, by frozen waves, found no imaginary mode at its own wavevectors."]}, "run_times": {"this_property": ["Drawing of randomly displaced supercells: 2 s on 4 vCPUs (AMD EPYC).", "r²SCAN single point, 90 runs: from 10 s (48 atoms, 16 k-points) to 53 s (80 atoms, 30 k-points) on 16 vCPUs, summing to 27 min.", "r²SCAN DFPT permittivity and Born charges with their ground state (16 atoms, 80 k-points, further k-points of its own for the field's response): 17 s on 16 vCPUs (AMD EPYC).", "phono3py and FourPhonon, phonon Boltzmann transport with three-phonon scattering and randomly sampled four-phonon processes, after a fit of force constants to given forces (16 atoms, 550 three-phonon q-points): 5.8 min on 16 vCPUs (Intel Xeon).", "Together these used 8.9 vCPU-hours."]}}